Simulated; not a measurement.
{"title": "the first reaction of ClF₃ near the Si–N back bond (to *NH) of (*N)₂(*NH)SiF, on β-Si₃N₄(0001) with 6.0 NH₂ and 6.0 NH per nm²", "sort": "an etchant's first reaction at a bond", "process": "chemical etching, by neutral molecules or atoms in a vacuum, with no ions, light or solvent", "equation": "the surface + ClF₃(g) → ClF₂ (near the surface, with no covalent bond to it) + F (held as an anion, with a Bader charge of -0.6, near the surface but with no covalent bond to it), with none of the surface's bonds parted", "notation": "A star marks an atom that is bound to the rest of the solid, a dot a dangling bond, and (g) one molecule or atom in the gas.", "surface": "β-Si₃N₄(0001) with 6.0 NH₂ and 6.0 NH per nm². On the reacting Si atom, F took the place of NH₂.", "molecules": ["ClF₃, chlorine trifluoride"], "method": {"slab": "The slab was cut from the bulk crystal, with five atomic planes. Its lowest layers are held at the bulk's places, and their cut bonds are capped with H. Its top was annealed with the learned potential PET-MAD-S 1.6, and r²SCAN+rVV10 then chose among several forms. For this record DFT relaxed all but the 60 held atoms of the slab's 157 (Si₄₅N₆₈H₄₃F), in a periodic cell of 13.16 by 13.16 Å at 120° (1.50 nm²) that is 25 Å high.", "dft": "Plane-wave PAW DFT, with a cutoff of 570 eV (around which the plane waves fade out), the Γ point alone, Gaussian smearing of 0.01 eV and a dipole correction. Each gas is one molecule in a box, at the same cutoff. Structures were converged on r²SCAN+rVV10's own forces, to 0.03 eV/Å unless a doubt says otherwise, by our optimiser, in which a learned potential only chooses the next point. Each energy is then a single point with a search for lower electronic states, magnetic ones included. The values in HSE06-D3(BJ), rev-vdW-DF2 and RPBE are such single points on r²SCAN+rVV10's structures, and not those methods' own minima or saddles. RPBE has no dispersion term, so can put a state that dispersion binds, as it does a large adsorbed molecule, far too high.", "search": "Paths were searched with the potential PET-MAD (PET-MAD-S 1.6, learned from r²SCAN without spin), with D3(BJ) added. From 6 choices of reacting atoms it relaxed 128 poses with the bonds half made, tried to climb from 26 of them to saddles, and drove the bonds from 16 other starts, and found 16 paths, repeats included. The choices were of these sorts: end on; side on. One of the lowest paths was then tried in DFT. A lower path, or another reaction altogether, may exist. Any barrier between the gas and the path's start wasn't searched for in DFT. Beside those counts, a second search from 39 new starts, with another learned potential, offered DFT two further paths. Paths that begin after some other reaction were refused.", "clusters": "A value “on a cluster” is the slab's in HSE06-D3(BJ), plus the named method's less HSE06-D3(BJ)'s on H6ClF4N3Si, which is cut from each structure around the reacting atoms, with H on its 5 cut bonds. A gas is its own cluster. Those runs are the DFT code's, all-electron and scalar-relativistic, with the functionals in x2c-TZVPPall with added diffuse functions, and with no counterpoise correction. CCSD(T) is on restricted Hartree–Fock orbitals, with a frozen core and frozen natural orbitals, in x2c-TZVPPall, and MP2 adds the step to x2c-QZVPPall with diffuse functions, without extrapolating. Whatever the cluster leaves out, such as most of a molecule's binding by dispersion, stays the hybrid's.", "zero_point_terms": "They are harmonic, from the vibrations of 11 atoms at and around the reacting bonds, with all the others held.", "warnings": "The optimiser's points go through the program's interface for dynamics, which can warn of a trajectory's energy whenever the search jumps to an unrelated structure. A real change of electronic state at a given structure shows against its single point, and is then listed as a doubt."}, "known_errors": ["Where 17 saddles from the same search were set against experiments, mostly for small molecules on silicon and metals, r²SCAN+rVV10's energy from the gas was off by 0.38 eV on average (70% of their mean size), and too low in 16. Against seven measured activation energies of eliminations from silanes, halodisilanes and germanes in the gas, r²SCAN+rVV10 with zero-point terms was off by 0.18 eV on average (8%), and missed our mark on the changes between like reactions (0.28 eV off, or about 100% of their mean size). On those molecules ωB97M-V (7%) and CCSD(T) (5%) met our marks. The highest step of one atom's removal didn't predict the measured activation energies of eight whole etches of Si and SiO₂, and missed our mark. Three of those, all by halogens or their atoms, had a stage for which no path to a stable product was found, and the other five were off by 0.8 eV on average (about 80%).", "In a random 44 steps with a whole barrier, a harder search from another seed moved that by a mean 0.04 eV (3%), and lowered no highest saddle by over 0.05 eV, but in two it found only a barrier 0.3 or 0.5 eV (5 or 48%) higher. Of eight with a partial or stray path, it lowered one by 1.05 eV (75% of those barriers' mean). Of 11 with no barrier, it gave a saddle in one. ", "Energies are electronic ones, extrapolated to no smearing, with no zero-point, thermal or entropy terms and no spin–orbit coupling. They hold for this slab and coverage, and the slab's size wasn't varied for this case.", "Only this bond was searched, so the etchant may react more easily at another. "], "doubts": ["The crystal's own narrow channels run straight through the slab, to its held back.", "Some of these results are doubtful; see the notes after them."], "reacting_bonds": {"mechanism_searched": "A search for the cleavage of just this bond found no path from the whole etchant and surface. So this one asked only for one Cl–F bond's parting beside it, and the equation tells what followed.", "how_the_search_began": "end on", "bonds_to_break": ["F160–Cl158"], "pairs_that_the_search_drew_together": ["Si85–F160"]}, "outcome": "No barrier was found along this path. DFT followed it downhill to the reacted state. It starts 0.15 eV below the reactants apart, with the gas's nearest atom 2.7 Å from one of the surface's. The gas can also stay whole, as the adsorbed complex, and the barrier from that is unknown.", "values": [{"quantity": "barrier from the path's start to its end", "definition": "No saddle was found, in r²SCAN+rVV10. The other methods didn't test that.", "eV": {"r²SCAN+rVV10": 0.0}}, {"quantity": "adsorption energy", "definition": "The energy of the adsorbed complex less that of the reactants apart. It's negative where the gas binds, before it reacts. Only places near the reacting sites were searched.", "eV": {"r²SCAN+rVV10": -0.55, "CCSD(T) on a cluster": -0.43, "HSE06-D3(BJ)": -0.43, "rev-vdW-DF2": -0.49, "RPBE": 0.03, "ωB97M-V on a cluster": -0.43}, "agreement": "The slab's 3 methods with dispersion agree on the sign, and span 0.12 eV, or 22% of r²SCAN+rVV10's value.", "zero_point_term_to_add_eV": {"r²SCAN+rVV10": 0.01}}, {"quantity": "reaction energy", "definition": "The energy of the path's end less that of the reactants apart. It's negative where the step releases energy. The product is the minimum in which this path ends, and may not be the lowest.", "eV": {"r²SCAN+rVV10": -0.69, "CCSD(T) on a cluster": null, "HSE06-D3(BJ)": 0.15, "rev-vdW-DF2": -0.84, "RPBE": -0.46, "ωB97M-V on a cluster": null}, "agreement": "The slab's 3 methods with dispersion disagree on the sign, and span 0.99 eV, or 143% of r²SCAN+rVV10's value. RPBE, without dispersion, has the same sign as r²SCAN+rVV10.", "zero_point_term_to_add_eV": {"r²SCAN+rVV10": -0.04}}], "notes": ["CCSD(T) on a cluster gave no energy for the path's end. A closed shell or a doublet on the cluster can't stand for the slab's spin.", "HSE06-D3(BJ)'s values, and those on a cluster that build on them, are less sure, since the program warned of the path's end (gap may close).", "ωB97M-V on a cluster gave no energy for the path's end. A closed shell or a doublet on the cluster can't stand for the slab's spin."], "states": {"about": "All of these are r²SCAN+rVV10's, unless a key names another method. An atom's number is its place in the cell, and a bonded neighbour is any atom within about 1.3 times the sum of the covalent radii, which at a saddle can be a mere contact. Energies count from the surface before the step, with any arriving gas far away. Stiff vibrations are the harmonic ones above 1300 cm⁻¹, of the atoms around the reacting bonds alone. Atoms' moments are Hirshfeld's. A slab's gap and edges are those of the whole thin slab at its k-points, surface states and underside included, so they aren't the material's own. Where a molecule has no bound empty level, its LUMO is a state of its box. The dipole is the whole cell's, and is positive where its positive end is on top.", "in_order": [{"state": "the surface before the step", "is": "a minimum", "stiff_vibrations_per_cm": [3404], "bonded_neighbours_Å": {"Si85": "F157 1.61, N99 1.70, N94 1.71, N79 1.72"}, "bader_charges_e": {"Si85": 3.26}, "gap_eV": {"r²SCAN+rVV10": 3.89, "HSE06-D3(BJ)": 4.37}, "band_edges_from_the_vacuum_eV": {"r²SCAN+rVV10": {"highest_filled": -4.42, "lowest_empty": -0.54}, "HSE06-D3(BJ)": {"highest_filled": -5.02, "lowest_empty": -0.65}}, "dipole_e_Å": 0.61}, {"state": "the arriving gas", "is": "a molecule of ClF₃", "lengths_Å": {"F160–Cl158": 1.61}, "bonded_neighbours_Å": {"Cl158": "F160 1.61, F159 1.71, F161 1.71", "F160": "Cl158 1.61"}, "bader_charges_e": {"Cl158": 1.31, "F160": -0.37}, "homo_lumo_gap_eV": {"r²SCAN+rVV10": 3.45, "HSE06-D3(BJ)": 5.12}}, {"state": "the adsorbed complex", "is": "a minimum off the path, the lowest that was found with the gas whole, which may lie at another site", "energy_eV": -0.55, "lengths_Å": {"F160–Cl158": 1.63, "Cl158–F157": 2.44, "F159–H146": 2.23}, "stiff_vibrations_per_cm": [3398], "bonded_neighbours_Å": {"H146": "N140 1.01", "F157": "Si85 1.63", "Cl158": "F160 1.63, F159 1.74, F161 1.74", "F159": "Cl158 1.74", "F160": "Cl158 1.63"}, "bader_charges_e": {"H146": 0.42, "F157": -0.87, "Cl158": 1.31, "F159": -0.49, "F160": -0.39, "sum over the atoms from the gas": -0.07}, "gap_eV": {"r²SCAN+rVV10": 0.43, "HSE06-D3(BJ)": 1.55}, "dipole_e_Å": 0.41}, {"state": "the path's start", "is": "no minimum, but the point from which DFT's free relaxation began, as the potential's search placed it", "energy_eV": -0.15, "lengths_Å": {"F160–Cl158": 1.73, "Si85–F160": 4.62}}, {"state": "the path's end", "is": "a minimum", "energy_eV": -0.69, "lengths_Å": {"F160–Cl158": 2.23, "Si85–F160": 3.26}, "stiff_vibrations_per_cm": [3358], "bonded_neighbours_Å": {"Si85": "F157 1.59, N99 1.69, N94 1.70, N79 1.73", "Cl158": "F159 1.76, F161 1.83", "F160": "none"}, "bader_charges_e": {"Si85": 3.27, "Cl158": 0.72, "F160": -0.58, "sum over the atoms from the gas": -0.93}, "moments_muB": {"cell": 2.0, "Cl158": 0.5, "F160": 0.34}, "gap_eV": {"r²SCAN+rVV10": 0.06, "HSE06-D3(BJ)": 0.25}, "dipole_e_Å": -0.97}]}, "structures": {"about": "Positions in Å of the reacting groups and the atoms that hold them, with the vacuum along +z. The minima and saddles are r²SCAN+rVV10's. The slab is periodic in its plane, so two bonded atoms may be printed a cell apart.", "the path's start": "N79 1.97 1.39 11.53; Si85 1.54 2.23 12.97; N94 2.19 3.80 13.16; N99 -0.15 2.40 12.95; F157 2.04 1.40 14.25; Cl158 0.87 2.54 18.95; F159 -0.60 1.63 19.06; F160 0.38 3.03 17.36; F161 2.30 3.50 18.74", "the path's end": "N79 2.00 1.40 11.51; Si85 1.55 2.22 12.97; N94 2.18 3.80 13.12; N99 -0.13 2.34 12.93; F157 2.12 1.35 14.18; Cl158 1.44 2.13 17.00; F159 0.51 0.71 17.47; F160 -0.24 2.71 15.65; F161 2.39 3.59 16.47"}, "notes_on_the_results": {"doubts": ["The total spin changes between the path's start and the path's end. The crossing between the spin states wasn't calculated, and may lie higher or slow the step.", "In the path's end the gas has no covalent bond to the surface, but has taken 0.9 of an electron from it by Bader's charges, and the gap is only 0.06 eV. Semilocal DFT favours such a transfer, so that state is probably too low."]}, "run_times": ["r²SCAN+rVV10 relaxation, with the learned potential PET-MAD choosing the steps, 8 runs (157 to 161 atoms): 33 to 308 s each on 16 vCPUs (AMD EPYC, Intel Xeon).", "r²SCAN+rVV10 single point, with a search for lower electronic states, 12 runs (157 to 161 atoms): 48 to 348 s each on 16 vCPUs (AMD EPYC, Intel Xeon).", "search for the lowest product with the learned potential PET-MAD and D3(BJ), 2 runs (161 atoms): 495 to 1,128 s each on 16 vCPUs (AMD EPYC).", "search for the step's paths with the learned potential PET-MAD and D3(BJ), 2 runs (161 atoms): 4,654 to 16,115 s each on 16 vCPUs (AMD EPYC).", "starts for a second search with the learned potential PET-MAD and D3(BJ), 2 runs (161 atoms): 698 to 706 s each on 8 vCPUs (AMD EPYC, Intel Xeon).", "searches for saddles and their ends with a learned potential, and not DFT, 2 runs (161 atoms): 214 to 354 s each on one shared H100.", "r²SCAN+rVV10 relaxation of a molecule in the DFT code, with the learned potential PET-MAD choosing the steps (4 atoms): 16 s on 8 vCPUs (AMD EPYC).", "r²SCAN+rVV10 single point of a molecule in the DFT code, with a search for lower electronic states (4 atoms): 16 s on 8 vCPUs (AMD EPYC).", "rev-vdW-DF2 single point of a molecule in the DFT code, with a search for lower electronic states (4 atoms): 15 s on 8 vCPUs (AMD EPYC).", "RPBE single point of a molecule in the DFT code, with a search for lower electronic states (4 atoms): 6 s on 8 vCPUs (AMD EPYC).", "HSE06-D3(BJ) single point of a molecule in the DFT code, with a search for lower electronic states (4 atoms): 34 s on 8 vCPUs (Intel Xeon).", "ωB97M-V single point of a molecule in the DFT code, with a search for lower electronic states (4 atoms): 63 s on 8 vCPUs (Intel Xeon).", "rev-vdW-DF2 single point, with a search for lower electronic states, 4 runs (157 to 161 atoms): 30 to 45 s each on 16 vCPUs (AMD EPYC).", "RPBE single point, with a search for lower electronic states, 4 runs (157 to 161 atoms): 21 to 40 s each on 16 vCPUs (AMD EPYC, Intel Xeon).", "HSE06-D3(BJ) single point, with a search for lower electronic states, 3 runs (157 to 161 atoms): 16 to 18 s each on one H200.", "ωB97M-V single point, with a search for lower electronic states (157 atoms): 28 s on one H100.", "ωB97M-V single point, with a search for lower electronic states (161 atoms): 25 s on one H200.", "r²SCAN+rVV10 force constants by finite differences in the DFT code, 5 runs (157 to 161 atoms): 673 to 3,261 s each on 16 vCPUs (AMD EPYC 9755, Intel Xeon 6975P-C).", "r²SCAN+rVV10 force constants by finite differences in the DFT code (4 atoms): 137 s on 8 vCPUs (Intel Xeon).", "single points on a second search's paths with the learned potential PET-MAD and D3(BJ) (161 atoms): 205 s on 4 vCPUs (AMD EPYC).", "r²SCAN+rVV10 search for saddles and their ends in the DFT code, with the learned potential PET-MAD choosing the steps, 2 runs (161 atoms): 1,007 to 8,505 s each on 16 vCPUs (AMD EPYC).", "rev-vdW-DF2 single points on 2 structures in the DFT code, with a search for lower electronic states (161 atoms): 274 s on 16 vCPUs (AMD EPYC).", "RPBE single points on 2 structures in the DFT code, with a search for lower electronic states (161 atoms): 147 s on 16 vCPUs (AMD EPYC).", "HSE06-D3(BJ) single points on 2 structures in the DFT code, with a search for lower electronic states (161 atoms): 49 s on one H200.", "single points of a molecule or a capped cluster in HSE06-D3(BJ), ωB97M-V, r²SCAN+rVV10, in a triple-zeta basis, in the DFT code, 3 runs (4 to 15 atoms): 5 to 11 s each on 8 vCPUs (AMD EPYC).", "CCSD(T) of a molecule or a capped cluster in a triple-zeta basis, with MP2 in a quadruple-zeta one, in the DFT code, 2 runs (4 to 11 atoms): 11 to 45 s each on 8 vCPUs (Intel Xeon).", "CCSD(T) of a molecule or a capped cluster in a triple-zeta basis, with MP2 in a quadruple-zeta one, in the DFT code (15 atoms): 60 s on 16 vCPUs (Intel Xeon).", "search for open lines to the bond with the learned potential PET-MAD and D3(BJ) (161 atoms): 1,064 s on 16 vCPUs (Intel Xeon).", "search for an intact product with the learned potential PET-MAD and D3(BJ) (161 atoms): 1,378 s on 16 vCPUs (AMD EPYC).", "HSE06-D3(BJ) single point, with a search for lower electronic states (161 atoms): 542 s on 16 vCPUs (Intel Xeon).", "ωB97M-V single point, with a search for lower electronic states (161 atoms): 472 s on 16 vCPUs (AMD EPYC)."]}